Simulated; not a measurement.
{"formula": "Li2Rh2GeO6", "space_group": "C2/m", "property": "Bader charges", "method": {"name": "r²SCAN, with Bader's analysis of the density", "program": "our DFT code", "known_error": "In our tests on over 100 crystals, our DFT code's and VASP's mean charges of an element differed by 0.01 e in the median, and by about 0.3 e at most, in perchlorates, where our DFT code's match a calculation with all the electrons."}, "notes": ["A Bader charge is not an oxidation state: in a salt it's usually smaller, and in an alloy it also counts how the atoms share the space.", "Our own script averages the atoms' charges, and gives any maximum of the density on a bond between two like atoms of a non-metal or metalloid to those atoms.", "The remaining notes are on the crystal's structure and ground state.", "In our tests on compounds of Rh, Ir, Pd, Pt or Au with oxygen or a halogen, the gap in r²SCAN was typically 30 to 50% narrower than HSE06's, which may itself be too wide."], "values": {"mean_charges_e": {"Li": 0.92, "Rh": 1.31, "Ge": 2.4, "O": -1.14}, "mean_basin_volumes_Å3": {"Li": 3.1, "Rh": 11.9, "Ge": 6.5, "O": 12.3}}, "structure": {"cell": {"a": 5.178, "b": 8.931, "c": 5.096, "beta": 110.12}, "sites": [["Li", "4g", 0, 0.1715, 0], ["Rh", "4h", 0, 0.3348, 0.5], ["Ge", "2c", 0, 0, 0.5], ["O", "4i", 0.2305, 0, 0.2834], ["O", "8j", 0.2301, 0.163, 0.7151]], "relaxed_in": "r²SCAN", "starting_structure": "a calculated one from the Alexandria database"}, "ground_state": {"method": "r²SCAN", "program": "our DFT code", "energy_above_hull_meV_per_atom": 48, "magnetic_order": "none"}, "run_times": {"this_property": ["Our DFT code, r²SCAN single point with Bader charges (11 atoms, 392 k-points): 30 s on 4 vCPUs (Intel Xeon)."]}}